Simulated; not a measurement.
{"formula": "Sr2Pt(OH)8", "space_group": "P2_1/c", "property": "point defect", "of": {"defect": "Sr on Pt's site"}, "method": {"name": "r²SCAN supercell at one k-point, searched from several starting structures in PBEsol, corrected for its size, and set against HSE06's band edges", "program": "VASP 6.6.1, with our DFT code for the band edges and the permittivity, and pydefect 0.10.1 for the correction"}, "notes": ["Charges from 0 to −2 were calculated, in a supercell of 114 atoms whose images lie 10.0 Å apart. There, at one mean-value k-point, away from Γ, VASP relaxed ten defect structures with PBEsol, and then, with r²SCAN, the best at each charge that the defect held. A relaxation stops, often at its first step in the second functional, once it is predicted to gain under 4 meV more in the first or 8 meV in the second, and that gain is counted. One that runs out of steps may have up to 50 meV left. The size correction (after Kumagai and Oba) uses a static permittivity of 6.8 to 9.0 by axis.", "The band edges are HSE06's, by our DFT code, 4.6 eV apart. Aligned by the mean electrostatic potential, HSE06's valence-band top lies 1.00 eV below r²SCAN's, and its conduction-band bottom 0.54 eV above r²SCAN's, whose gap is 3.03 eV with the supercell's settings. These values leave out spin–orbit coupling, which narrows the ground state's gap by 0.02 eV. Unless it is said below, a deep level stays put while those edges move, so its depth changes by that edge's shift.", "This Sr has no valence electron left to give once the defect's charge is −2, so at 0 the further holes are on the host's atoms. Only the nearest neighbours are listed, so longer bonds may be left out.", "The remaining notes are on the crystal's structure and ground state.", "In our tests on compounds of Rh, Ir, Pd, Pt or Au with oxygen or a halogen, the gap in r²SCAN was typically 30 to 50% narrower than HSE06's, which may itself be too wide."], "caution": "Some of these results are doubtful; see the notes after them.", "structure": {"cell": {"a": 5.973, "b": 11.013, "c": 5.987, "beta": 113.07}, "sites": [["Sr", "4e", 0.2726, 0.1277, 0.6049], ["Pt", "2a", 0, 0, 0], ["O", "4e", 0.0173, 0.1691, 0.8747], ["O", "4e", 0.118, 0.5616, 0.2478], ["O", "4e", 0.3471, 0.0263, 0.2354], ["O", "4e", 0.4423, 0.7298, 0.4725], ["H", "4e", 0.1471, 0.6924, 0.734], ["H", "4e", 0.2398, 0.6253, 0.3354], ["H", "4e", 0.3643, 0.7396, 0.0751], ["H", "4e", 0.4106, 0.0872, 0.1586]], "relaxed_in": "r²SCAN", "starting_structure": "a calculated one from the Materials Project"}, "values": {"stable_charges": null, "transition_levels": null, "formation_energy_with_fermi_level_at_valence_band_top_eV": null, "formation_energy_with_fermi_level_in_mid_gap_eV": null}, "ground_state": {"method": "r²SCAN", "program": "our DFT code", "energy_above_hull_meV_per_atom": 0, "magnetic_order": "none"}, "notes_on_the_results": {"notes": ["The defect's levels aren't settled, since at a charge of 0, −1 and −2 a run didn't finish or didn't settle.", "The study goes on without counting those runs of the defect, so none of the numbers below is settled. The perfect crystal itself may gain by the distortion that one of the defect's states sets off. As the Fermi level rises through the gap, the defect's charge goes from 0 to −1, then −2. (0/−1) isn't settled: it comes out 0.83 eV above the valence-band top and 3.74 eV below the conduction-band bottom, but would move towards the trapped hole's level by as much as that one is too deep. The crossing (0/−2) doesn't depend on that, and lies 1.22 eV above the valence-band top. (−1/−2) lies 1.60 eV above the valence-band top and 2.97 eV below the conduction-band bottom: its hole traps itself on a single Pt (one with 6 O neighbours). That comes from the closed shell's own orbital, counted from the band edge, which avoids the self-interaction that spreads such a carrier. This level moves with that edge, so HSE06's shift is no part of its depth.", "At a charge of −2, it has 6 O at 2.43 to 2.49 Å and 6 H at 2.67 to 2.91 Å, where Pt had 6 O at 2.02 Å and 6 H at 2.45 to 2.50 Å. At a charge of 0, it has 7 O at 2.32 to 2.74 Å and 5 H at 2.39 to 2.81 Å, where Pt had 6 O at 2.02 Å and 5 H at 2.45 to 2.50 Å (of which 1 H is now 3.23 Å away), and lies 0.8 Å off the site, and one H atom has moved 2.3 Å off its site, and two O have formed a bond of 1.49 Å. At a charge of −1 the defect has the trapped hole. 54% of its orbital is on one Pt, with 30% in all on two O nearby. The Pt's 6 bonds to O, of 2.03 Å, shorten by between 0.02 and 0.08 Å.", "Formation energy, not settled: 1.77 eV with the Fermi level in mid-gap (3.91 eV at the valence-band top and −2.80 eV at the conduction-band bottom), under the conditions of growth that favour the defect most, with chemical potentials, counted from the elements at 0 K, of −5.52 eV for Sr and −0.43 eV for Pt, in equilibrium with O₂ gas at 1000 K and 1 bar, solid Sr(OH)₂ from the Materials Project and solid Sr(OH)₂·H₂O from the Materials Project. Under the conditions that favour it least, it costs 0.71 eV more. Where the energy is below zero, the defect would form until it had moved the Fermi level.", "At a charge of −1 the defect can capture an electron from the conduction-band bottom, which frees 2.97 eV. Its luminescence isn't settled, since its levels aren't, so these numbers are only for information. The atoms then move, by 2.0 amu^½ Å in mass-weighted distance, and give 0.86 eV to phonons, so the emission peaks at 2.11 eV. Of that relaxation, 0.31 eV is the correction for the cell's size, mostly for the ions' polarisation beyond it. The motion and its forces are only those within the cell. By the forces that set off that motion, the phonons' mean energy is 127 meV, and so the Huang–Rhys factor is 6.8. That makes the band 0.78 eV wide at half its height in the cold, and 0.79 eV at 300 K. The two states' parabolas cross 1.3 eV up, which is the classical barrier to capture without light. Any error in HSE06's gap passes into these energies.", "At a charge of 0, −1 and −2 at least one starting structure didn't settle, or rearranged the whole cell, and is left out. No run was made at a positive charge, since the search stops where PBEsol shows no level of the defect's own for more holes, so such a state isn't ruled out."], "on_the_method": {"known_error": "This sort of defect wasn't checked systematically, but donors' levels deeper than 0.1 eV were 0.4 eV from measured ones on average, and anion vacancies' 0.6 eV; formation energies were 0.5 eV off for Schottky and Frenkel pairs, nearly all in halides, and a like calculation of neutral oxygen vacancies was 0.8 eV off."}}, "run_times": {"this_property": ["Our DFT code, r²SCAN single point (38 atoms, 24 k-points): 15 s on 4 vCPUs (Intel Xeon).", "Our DFT code, HSE06 single point with band energies (38 atoms, 18 k-points, bands at 4 k-points): 2.6 min on 16 vCPUs (Intel Xeon).", "Our DFT code, r²SCAN single point with band energies (38 atoms, 60 k-points, bands at 4 k-points): 21 s on 16 vCPUs (Intel Xeon).", "Our DFT code, r²SCAN DFPT Γ-point phonons, permittivity and Born charges with their ground state (38 atoms, 24 k-points, further k-points of its own for the field's response): 82 s on 16 vCPUs (Intel Xeon).", "pydefect, finite-size charge corrections, 13 runs: 2 to 6 s each on 4 vCPUs, summing to 37 s.", "Its runs, timed or not, include those on the perfect crystal, and any on an element, but not those behind its hull of competing phases."]}}